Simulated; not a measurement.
{"formula": "TlNiNpS3", "space_group": "P2_1/m", "property": "Mössbauer parameters", "of": {"nucleus": "237Np"}, "method": {"name": "r²SCAN", "program": "dft", "known_error": "In our tests its isomer shifts missed 6 measured ones by 6 mm/s on average, of a range of 92."}, "notes": ["The parameters are for atoms at rest. They are calculated with harder PAW data than usual. Velocities are for the γ ray of 59.54 keV. The coupling is eQVzz, for the ground level's tabulated quadrupole moment Q of +3886 mb (Stone, IAEA, INDC(NDS)-0833, 2021).", "The isomer shift is against NpAl₂, from the density at the nucleus by a straight line that is fitted to the measured shifts of 6 sites. So few sites, of which only one is in a metal, make the known error itself unsure. The one of Np(VI) was missed by 16 mm/s when it was left out of the fit. We haven't compared this nucleus's calculated couplings with measured ones.", "Spin–orbit coupling is left out, which can move the gradients at and beside Tl and Np. In our tests it moved some heavy elements' by next to nothing, and Bi's in Bi₂Se₃ by over half.", "The gradients are those of the magnetic state, whose order, uneven filling of the orbitals or slight distortion can give a site a gradient or an asymmetry that the structure's symmetry forbids.", "The remaining notes are on the crystal's structure and ground state.", "A partly filled 5f shell has several states in r²SCAN, and a calculation can end in one that is up to 0.1 eV per atom above the lowest, with another gap and another ranking of the magnetic orders.", "The ground state's moments on neptunium are the spins alone, without the orbital moments that spin–orbit coupling brings. The real moments on neptunium, and their order, may be quite different, or they may vanish.", "r²SCAN puts the filled 5f levels of neptunium too high and the empty ones too low, which can close a gap.", "Without a U, r²SCAN can turn an insulating sulfide or selenide with moments into a metal, as r²SCAN did GaV₄S₈ in our tests, though most such metals had no gap in HSE06 either.", "r²SCAN can give a metal moments that are too large, or that the real one lacks, and can choose the wrong order."], "caution": "The crystal's structure or ground state is in some doubt; see the notes after the results.", "values": {"sites": {"Np": {"isomer_shift_mm_per_s": 7, "quadrupole_coupling_mm_per_s": null}}}, "structure": {"cell": {"a": 8.848, "b": 3.98, "c": 8.956, "beta": 106.46}, "sites": [["Tl", "2e", 0.1891, 0.25, 0.2259], ["Ni", "2e", 0.0794, 0.25, 0.5885], ["Np", "2e", 0.6741, 0.25, 0.163], ["S", "2e", 0.1216, 0.25, 0.8524], ["S", "2e", 0.5472, 0.25, 0.8441], ["S", "2e", 0.8176, 0.25, 0.4677]], "relaxed_in": "r²SCAN", "starting_structure": "a calculated one from the Alexandria database"}, "ground_state": {"method": "r²SCAN", "program": "dft", "energy_above_hull_meV_per_atom": 31, "magnetic_order": "antiferromagnetic", "kind_of_order_is_decided_in_this_method": false}, "notes_on_the_results": {"notes": ["At Np the calculation gives a quadrupole coupling eQVzz of +31.72 mm/s, from Vzz = +16.2 at 57° to its shortest bond (to S) and η = 0.41, with Vzz in 10²¹ V/m².", "No quadrupole coupling is given as a value, since the f shell may be partly filled, and this calculation can't be relied on for which of its orbitals are filled.", "No hyperfine field is given, since at Np it usually comes mostly from the 5f electrons' orbital moment, which needs spin–orbit coupling.", "The remaining notes are on the crystal's structure and ground state.", "The magnetic order is undecided, since the lowest states are too close to rank with confidence.", "Spin–orbit coupling takes the ground state's density of states at the Fermi level from 0.20 to 0.26 per eV per atom."]}, "run_times": {"this_property": ["r²SCAN single point with electric field gradients, with its SCF unconverged, 6 runs (24 atoms, 320 k-points, spin-polarised, 800 eV cutoff): 17 to 56 min each on 32 vCPUs (Intel Xeon), summing to 3.3 h.", "r²SCAN single point with electric field gradients, with its SCF unconverged, 2 runs (24 atoms, 162 k-points, spin-polarised, 800 eV cutoff): 33 to 73 min each on 16 vCPUs (Intel Xeon).", "r²SCAN single point with electric field gradients, 4 runs (24 atoms, spin-polarised, 800 eV cutoff): from 31 min (162 k-points) to 71 min (320 k-points) on 32 vCPUs (Intel Xeon), summing to 3.2 h.", "Together these used 236 vCPU-hours."]}}